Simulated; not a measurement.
{"formula": "ScPd9Al2", "space_group": "P4/mmm", "property": "optical response and colour of a metal", "method": {"name": "r²SCAN", "program": "dft", "known_error": "In our tests on 21 metals, its reflectance near 633 nm missed the measured one by 4 percentage points in the median, but by 19 to 28 in copper, TiN and AuAl₂, and in an earlier test by 38 in VN."}, "notes": ["The spectrum is that of independent particles, without local fields or spin–orbit coupling. The free electrons' damping isn't calculated, but taken as 0.1 eV. The transitions between bands are smeared by 0.1 eV, and their lifetimes, which would smooth peaks and dips, are left out.", "A reflectance is a flat surface's at normal incidence, and the colour is that of its mirror reflection in daylight. They and ε are means over polarisations. The film is free-standing and has that mean ε, and the sunlight is AM1.5G. The sphere is far smaller than the wavelength, and a value for a range is a mean over photon energy.", "The lowest plasmon is taken as the first energy at which ε₁ rises through zero with an ε₂ under 2, or under 5 if that zero is sharp."], "values": {"unscreened_plasma_energy_of_free_electrons_eV": 4.21, "least_unscreened_plasma_energy_over_polarisations_eV": 3.39, "polarisation_of_plasmon_and_onset": "across c", "lowest_plasmon_eV": null, "interband_onset_eV": null, "reflectance_percent": {"450 nm": 64, "550 nm": 60, "633 nm": 56, "650 nm": 56}, "permittivity_at_633_nm": {"ε1": 3.0, "ε2": 25}, "interband_ε2": {"0.5 eV": 65, "0.75 eV": 45, "1 eV": 34, "1.25 eV": 22, "1.5 eV": 24, "2 eV": 25, "3 eV": 12, "5 eV": 6.1}, "colour_CIELAB": {"L*": 82, "a*": -4, "b*": -3, "C*": 5}, "sunlight_absorbed_by_an_opaque_piece_percent": 39, "daylight_through_a_10_nm_film_percent": 15, "width_of_hyperbolic_range_eV": 0.0, "absorption_of_a_small_sphere_in_water_um2_per_um3": {"400 to 700 nm": 13, "700 to 1350 nm": 5.2}, "mean_interband_ε2_from_800_to_2500_nm": 36}, "structure": {"cell": {"a": 3.923, "c": 11.614}, "sites": [["Sc", "1a", 0, 0, 0], ["Pd", "1c", 0.5, 0.5, 0], ["Pd", "2e", 0, 0.5, 0.5], ["Pd", "2h", 0.5, 0.5, 0.3361], ["Pd", "4i", 0, 0.5, 0.1744], ["Al", "2g", 0, 0, 0.3381]], "relaxed_in": "r²SCAN", "starting_structure": "a calculated one from the Alexandria database"}, "ground_state": {"method": "r²SCAN", "program": "dft", "energy_above_hull_meV_per_atom": 30, "magnetic_order": "none"}, "notes_on_the_results": {"notes": ["The free electrons' plasma energy is 4.21 eV (4.6 across c and 3.4 along c). The plasmon is given for light polarised across c, where the crystal conducts best. That polarisation's ε₁ first rises through zero at 1.22 eV, but with an ε₂ of 22 that is too damped to count as a plasmon. That polarisation has no plasmon up to 24 eV.", "Up to 8 eV, the mean ε₂ of the transitions between bands has a local peak of 30 at 2.3 eV. For light polarised across c, the ε₂ of the transitions between bands is already over 1 at 0.3 eV, the lowest energy that is looked at, so no onset is given.", "At 633 nm, depending on the polarisation, it reflects 55% across c and 58% along c, a contrast of 3 points.", "The absorption of a small sphere of it in water has no strong, clear peak between 0.5 and 5 eV, but rises to 85 μm² per μm³ by 5 eV. The sphere's plasmon needs ε₁ near −3.5 and a small ε₂.", "From 1.23 eV to 1.45 eV, ε₁ is negative for one polarisation and positive for another, and that is the widest of several such stretches. But to count as hyperbolic it has to be larger in size than ε₂ in both, and no such range is 0.05 eV wide. Within that stretch it comes nearest at 1.32 eV, where ε is 3.9 + 21i across c and −4.4 + 25i along c."]}, "run_times": {"this_property": ["r²SCAN single point with independent-particle optics (12 atoms, 324 k-points, 162-point k-mesh for the optics, 196 bands, k·p interpolation between the k-points): 3.3 min on 4 vCPUs (AMD EPYC)."]}}